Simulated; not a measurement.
{"material": "amorphous Hf₃₃Al₂₅La₂₃Ti₁₉ oxide", "nominal_atomic_percent": {"Al": 9.06, "Hf": 11.96, "La": 8.33, "O": 63.77, "Ti": 6.88}, "how_its_cells_were_made": "The learned potential PET-MAD-S 1.6 cooled 6 melts of about 101 atoms (starting temperature 4100 to 4500 K) at 91 to 98 K/ps, with its pressure corrected to DFT's, to 45% of their starting temperature, and then to 300 K in a few ps. VASP, in r²SCAN+rVV10 without spin, then relaxed each glass's atoms and volume at 0 K. Springs kept the hot anions from pairing. So fast a quench leaves more disorder than a real glass has, and the composition may really crystallise or unmix.", "cell": "Number 6 of 6. One cell's values scatter about the glass's.", "atoms_in_the_cell": {"Al": 9, "Hf": 12, "La": 9, "O": 65, "Ti": 7}, "structure": {"method": "A learned potential's quench, last relaxed in r²SCAN+rVV10 by our DFT code.", "cubic_cell_side_angstrom": 10.89, "positions_angstrom": {"Al": [[4.83, 10.05, 5.94], [2.54, 8.42, 8.7], [7.78, 1.68, 5.34], [5.01, 1.54, 4.04], [1.59, 2.5, 7.6], [9.29, 9.16, 9.57], [8.16, 10.21, 3.38], [4.73, 2.41, 6.69], [2.56, 10.2, 0.54]], "Hf": [[0.05, 1.06, 10.65], [5.91, 8.48, 8.87], [9.98, 3.7, 8.25], [3.16, 9.49, 3.5], [10.73, 8.92, 1.94], [0.9, 5.97, 10.47], [8.1, 9.0, 6.59], [9.41, 4.08, 0.7], [0.41, 10.79, 7.46], [6.71, 0.57, 8.13], [8.2, 6.28, 9.54], [3.66, 0.9, 9.29]], "La": [[0.2, 7.24, 6.6], [3.15, 3.11, 1.33], [10.22, 4.09, 4.78], [6.56, 4.25, 2.64], [3.38, 5.08, 8.41], [6.96, 4.84, 6.53], [6.73, 0.86, 0.77], [4.55, 6.85, 0.81], [1.6, 6.19, 2.9]], "O": [[1.66, 9.21, 7.43], [7.98, 5.28, 4.29], [2.25, 3.79, 3.5], [1.17, 3.98, 8.63], [4.71, 0.57, 7.08], [8.74, 7.25, 5.83], [0.53, 1.98, 1.53], [8.54, 3.08, 6.07], [7.01, 7.02, 8.01], [4.94, 2.25, 10.25], [6.6, 6.97, 2.51], [0.22, 6.19, 4.51], [6.13, 6.95, 5.28], [9.09, 7.73, 2.79], [0.83, 10.24, 0.81], [6.01, 9.32, 7.0], [1.55, 1.11, 8.98], [2.47, 0.52, 3.47], [7.53, 1.49, 9.62], [10.07, 5.15, 6.93], [9.16, 3.25, 2.55], [9.89, 10.39, 3.04], [6.7, 7.69, 10.6], [4.65, 5.06, 4.14], [10.35, 10.5, 9.28], [2.89, 6.06, 5.68], [10.02, 2.78, 10.15], [4.13, 7.59, 8.84], [10.68, 1.99, 7.43], [9.29, 8.66, 0.36], [2.86, 9.74, 9.78], [4.73, 4.83, 1.51], [2.74, 5.28, 10.8], [3.74, 2.29, 5.06], [4.59, 4.23, 6.56], [0.03, 1.84, 4.21], [0.3, 4.85, 1.26], [7.82, 0.33, 6.46], [7.99, 1.06, 3.67], [5.52, 4.92, 9.51], [3.68, 9.4, 1.58], [1.78, 0.86, 6.26], [9.51, 7.64, 8.74], [3.77, 7.38, 3.14], [2.94, 1.0, 0.3], [3.79, 8.72, 5.37], [4.95, 10.7, 4.3], [7.31, 3.35, 0.48], [1.59, 6.92, 8.79], [6.16, 2.58, 7.82], [7.28, 9.65, 1.92], [10.01, 5.28, 9.8], [0.98, 7.45, 0.88], [8.3, 5.86, 0.69], [1.68, 3.45, 6.0], [9.22, 0.84, 0.92], [1.33, 8.67, 3.32], [7.97, 4.39, 8.73], [10.01, 9.56, 6.57], [3.38, 2.51, 7.99], [5.2, 2.13, 2.42], [7.81, 9.65, 8.71], [6.13, 2.32, 5.18], [7.6, 9.15, 4.63], [5.42, 10.5, 9.51]], "Ti": [[7.78, 7.88, 1.42], [6.4, 3.35, 9.67], [9.97, 1.49, 2.56], [4.38, 6.87, 4.79], [3.24, 4.27, 5.07], [1.81, 1.73, 4.68], [7.8, 7.11, 4.23]]}}, "density": {"method": "The volume that VASP's r²SCAN+rVV10 gave after the learned potential's quench.", "known_error": "It was 4% from the measured density (root mean square) in 45 oxide glasses and dense films.", "g_per_cm3": 6.44}, "thermal_conductivity": {"method": "Calculated by the harmonic theory of Allen and Feldman, in r²SCAN+rVV10 without spin, by our plane-wave PAW DFT code. That relaxed the cell's atoms again at its volume, to 0.003 eV/Å, and found its force constants by perturbation theory, at 500 eV and Γ. They were interpolated to 4×4×4 wavevectors, with the long-ranged forces of the Born charges. A mode's diffusivity sums its couplings to the others by the heat flux, and we gave that sum's delta function a Gaussian's standard deviation of 1.1 meV, which is four spacings of the lower half of the modes. The modes have Bose–Einstein statistics, and the structure is frozen at every temperature. Anharmonicity, the long free paths of sound waves, any electrons' heat and a film's interfaces are left out.", "known_error": "It usually reads low, and it failed its check on films. For about 55 bulk oxide glasses at room temperature, it gave a median 0.8 of the measured value, and 0.65 to 1.1 for eight in ten. About a quarter of those were measured as diffusivities, which we multiplied by our own heat capacities. For 19 oxide and nitride films the median was 0.8 too, but that range was 0.5 to 1.6, and it predicted the changes between one laboratory's films no better than assuming none. In–Zn and In–Ga–Zn oxides read 0.45 to 0.75, and no oxide of Hf or Zr could be checked. Other temperatures are nearly unchecked, and the cold values can be much lower still, as Si₃N₄'s was at 100 K.", "at_300_k_w_per_m_k": 0.817, "along_x_y_and_z_at_300_k_w_per_m_k": [0.758, 0.877, 0.815], "by_temperature_w_per_m_k": {"100 K": 0.39, "150 K": 0.547, "200 K": 0.666, "250 K": 0.754, "300 K": 0.817, "400 K": 0.896, "500 K": 0.94, "600 K": 0.967}}, "dielectric_response": {"method": "Perturbation theory in r²SCAN+rVV10 by our DFT code, on a shifted 2×2×2 mesh, with the ions' part from the harmonic modes at Γ. One soft mode can dominate that part in a cell.", "known_error": "These weren't themselves checked against measurements. In 356 oxide cells both constants were a median 2% above those of a method in VASP, whose static constant erred by about 25% against measured oxides. That one was 1.6 to 1.8 times too high for five of nine films with much La or Zr, and only 0.4 to 0.6 of the four highest measured constants, those of Nb₂O₅, SrTa₂O₆, LaLuO₃ and a bismuth borate.", "electronic_dielectric_constant": 4.2, "static_dielectric_constant": 25.8, "mean_born_charges_e": {"Al": 2.93, "Hf": 4.94, "La": 4.19, "O": -2.41, "Ti": 4.76}}, "run_times": ["r²SCAN+rVV10 relaxation, perturbation theory with a field and Allen–Feldman sums in our DFT code (102 atoms): 666 s on 16 vCPUs (AMD EPYC)."]}